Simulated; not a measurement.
{"film": "amorphous InGaZnO₄", "defect": "one added H", "method": "Plane-wave PAW DFT in VASP 6.6.1, with the potentials In_d, Ga_d_GW, Zn, O and H, at 450 eV, in a periodic amorphous cell of about 72 metal atoms, made self-consistent at the one k-point (¼, ¼, ¼). Each run begins with a rough one in PBEsol, which in a charged cell gives a BRMIX warning, as it starts from neutral atoms. Every run is a single point at a structure that r²SCAN relaxed in our DFT code, in a cell that a learned potential had quenched. A defect's structure is a minimum from a search about one site. It needn't be the lowest there, nor its charge the stable one. The cell has one defect for about 100 O, and a uniform background cancels any charge. Its O are matched to the perfect film's by the least movement, which also names any vacant site, and a distance from the defect is from the nearest of that site and its H. r²SCAN and LAK are meta-GGAs, and HSE06 is a screened hybrid. A shift is a core electron's binding energy, as XPS sees it, less its element's mean in the perfect cell. An initial-state shift has no hole, and is that of the depth of r²SCAN's 1s level, for the metals too. A shift with the hole comes from the cost in total energy of taking an electron from one atom's O 1s, In 3d, Ga 2p or Zn 2p shell and out of the cell, while the valence electrons relax, without spin, and the atoms and the other core electrons are held. That cost less the 1s level's depth is set against its mean over eight O, or two atoms of that metal, drawn at random from the perfect cell, and the difference is added to the initial-state shift. A defect's cell is aligned with the perfect one on the levels of the half of the atoms that lie furthest from the defect. The atoms described are any hydroxyl's O, the nearest metal to any H on metal and, where electrons are trapped, the nearby metal or pair of metals whose spheres gain most s electrons in r²SCAN. Beside an H, those must also match the metals that hold the electrons in our DFT code. If that leaves no O or no metal, the most changed one is added, which is that within 4 Å whose 1s level the defect moves most, up or down. In, Ga and Zn count as bonded to O within 2.65, 2.35 and 2.5 Å, and to H within 2.45, 2.2 and 2.25, and H to O within 1.3.", "film's_making": "The film is modelled by 8 cubic, periodic and stoichiometric cells of 168 atoms, with no surface and no hydrogen of their own. A learned potential cooled each from a melt, at 10 K/ps from 1,900 to 700 K, at no pressure. r²SCAN relaxed the cells to zero pressure, though a cube keeps a shear stress of about 1 GPa, and aged them: it put a vacancy (neutral, and +2) or a proton at each O, or a hydride beside each metal atom, relaxed, undid that and relaxed again, and kept any form that was over 0.04 eV lower with no O–O or metal–metal bond. A wider search can still find lower ones. A sputtered or ALD film isn't made so, and its structure may differ.", "known_errors": "An initial-state shift can have the wrong sign beside a defect: in our first 450 or so defects, r²SCAN's hole added 0.4 to 1.0 eV at a hydroxyl, and took 0.3 to 1.0 eV from a metal with trapped electrons, 0.2 ± 0.1 from a hydride's metal and 0.1 ± 0.2 from an O beside a vacancy. Beside a charged defect that was alone, with no free carriers, the shifts would be roughly 0.2 eV higher for each positive charge and lower for each negative one, which can be 100% of them, and that isn't added. The few drawn atoms leave the zero of the shifts with a hole unsure by about 0.04 eV, or 8% of a shift of 0.5 eV. In five defects' cells, a cutoff of 600 eV or four k-points moved r²SCAN's shifts by at most 0.01 eV, or 2% of their mean size. Between gases, such shifts were within about 5% of those of PySCF with all electrons, though each metal had only two or three gases. No larger cell was tried, and no second code has repeated a film.", "lab_check": "Against hydroxyls' measured O 1s shifts in eight crystalline hydroxides and oxyhydroxides, r²SCAN's were 14% (0.16 eV) off on average, mostly too small, which passes our bar of 25%. LAK's and HSE06's were 12% off. In amorphous InGaZnO₄, ZnGa₂O₄ and ZnAl₂O₄, seven separations of O 1s from a metal's line, less the same in that metal's own oxide, were 92% (0.23 eV) off in r²SCAN, which misses that bar, though the sources themselves scatter by 0.1 to 0.3 eV. The shifts of metal–metal bonds in GaSe and InSe had the right sign and were 33% too small, but are too few for a test. No shift at a vacancy or a hydride was checked.", "series": "XPS shifts: added H atoms in amorphous InGaZnO₄", "cell": {"name": "cell 4, site 106", "atoms_with_no_defect": "In24 Ga24 Zn24 O96", "side_Å": 12.96, "film's_density_g/cm³": 5.84}, "charge": "−1", "hydrogen_is": "a hydroxyl", "atoms_within_4_Å_of_the_defect_or_described_below,_by_their_numbers_in_this_cell,_xyz_in_Å": "H 168: 0.00 0.00 0.00; O 108: 0.43 -0.74 -0.48; O 106: -1.52 1.22 0.34; Ga 33: -0.67 -2.35 -0.35; Ga 41: 1.00 0.05 -2.30; Zn 60: -2.10 -0.23 1.58; O 103: -2.27 -1.55 0.00; O 111: -0.77 0.64 -2.60; Zn 63: -2.27 1.20 -1.53; O 88: 1.85 -1.71 1.71; O 157: 2.05 1.55 -1.86; O 143: -0.93 -0.80 2.96; In 1: 2.68 -1.87 -0.21; Ga 34: -1.46 2.80 1.16; Ga 37: 0.19 -2.17 2.57; O 163: 2.66 1.28 1.64; O 148: 2.21 -1.48 -2.23; O 151: -0.51 -3.27 1.27; Zn 67: 2.12 0.03 3.01; O 139: -0.10 -3.23 -1.80; In 13: 0.12 0.65 4.51", "about_this_form": ["A wider search in r²SCAN has since found a lower form at this site and charge.", "In r²SCAN this form's highest filled level lies over the conduction edge or within 0.3 eV of it, so in a larger cell the band may take its electrons.", "Its H is bonded as at charge +1, and metals nearby trap the two further electrons. Except in Ga-rich films with no In, such forms nearly always lie over their site's form at +1 in HSE06, even with the Fermi level at the conduction edge.", "The film doesn't go back once this defect is undone, so its changes include a lasting rearrangement."], "atoms": [{"line": "O 1s of atom 108", "is": "a hydroxyl's O", "neighbours_(and_how_many_O_each_metal_has)": "Ga at 1.95 Å (4 O), Ga at 2.07 Å (5 O), In at 2.53 Å (6 O); H at 0.981 Å", "from_the_defect_Å": 0.98, "in_the_perfect_film": "Ga at 1.90 Å (4 O), Zn at 1.94 Å (4 O), Ga at 2.01 Å (5 O), In at 2.32 Å (6 O)", "moved_from_there_Å": 0.26, "initial-state_shift_in_r²SCAN_eV": 0.84, "of_which_the_change_from_the_perfect_film_eV": 0.56, "shift_with_the_hole_eV": {"r²SCAN": 1.54, "LAK": 1.65, "HSE06": 1.54}}, {"line": "Zn 2p of atom 67", "is": "a metal with a share of the trapped electrons", "neighbours": "O at 1.94, 2.14 and 2.19 Å; nearest metal In at 2.58 Å", "from_the_defect_Å": 3.68, "in_the_perfect_film": "O at 1.90, 1.94, 2.09 and 2.25 Å; nearest metal Zn at 2.88 Å", "moved_from_there_Å": 2.59, "s_electrons_gained_in_r²SCAN": 0.12, "initial-state_shift_in_r²SCAN_eV": 0.4, "of_which_the_change_from_the_perfect_film_eV": -0.11, "shift_with_the_hole_eV": {"r²SCAN": -0.4, "LAK": -0.48, "HSE06": -0.53}}, {"line": "In 3d of atom 13", "is": "a metal with a share of the trapped electrons", "neighbours": "O at 2.13, 2.16, 2.16 and 2.37 Å; nearest metal Zn at 2.58 Å", "from_the_defect_Å": 4.56, "in_the_perfect_film": "O at 2.02, 2.07, 2.09 and 2.18 Å; nearest metal Ga at 3.34 Å", "moved_from_there_Å": 0.22, "s_electrons_gained_in_r²SCAN": 0.1, "initial-state_shift_in_r²SCAN_eV": -0.26, "of_which_the_change_from_the_perfect_film_eV": -0.86, "shift_with_the_hole_eV": {"r²SCAN": -0.87, "LAK": -0.89, "HSE06": -1.01}}], "other_atoms_within_4_Å": {"columns": "the atom (and its neighbours), its distance from the defect in Å, its initial-state shift in r²SCAN, and the change in that from the perfect film, in eV", "rows": ["O 106 (GaZn2, was GaZn3) 1.98 -0.01 -0.72", "Ga 33 (4 O) 2.47 0.14 -0.01", "Ga 41 (5 O) 2.51 -0.13 -0.05", "Zn 60 (4 O) 2.64 -0.41 -0.78", "O 103 (Ga2Zn) 2.75 0.25 -0.15", "O 111 (InGaZn) 2.79 -0.57 -0.08", "Zn 63 (4 O) 2.98 -0.19 -0.32", "O 88 (In2GaZn, was In2Ga) 3.04 0.05 0.41", "O 157 (In2Ga) 3.17 -0.15 -0.09", "O 143 (InGaZn, was InGaZn2) 3.20 -0.48 -1.61", "In 1 (6 O) 3.28 0.36 0.39", "Ga 34 (4 O) 3.37 -0.03 -0.19", "Ga 37 (4 O) 3.37 -0.35 -0.41", "O 163 (InGaZn) 3.38 -0.32 -0.47", "O 148 (InGa2Zn) 3.47 -0.12 0.09", "O 151 (Ga2Zn) 3.54 0.07 -0.36", "O 139 (InGa2) 3.69 -0.35 -0.03"]}, "initial-state_shifts_in_r²SCAN_of_the_cell's_95_O_other_than_a_hydroxyl's": {"mean_change_from_the_perfect_film_of_the_10_within_4_Å_eV": -0.3, "greatest_eV": {"here": 0.8, "at_the_same_sites_in_the_perfect_film": 1.13}, "number_over_+0.8_eV": {"here": 0, "at_the_same_sites_in_the_perfect_film": 1}}, "rough_addition_to_the_shifts_beside_the_defect_if_it_were_alone,_with_no_background_or_free_carriers,_as_a_point_charge_in_the_film's_calculated_static_permittivity_eV": -0.2, "mean_seconds_for_one_hole_on_16_vCPUs,_with_the_last_two_starting_from_r²SCAN's_orbitals": {"the start in PBEsol": 305, "r²SCAN": 481, "LAK": 598, "HSE06": 2729}, "run_times": ["r²SCAN ground state, with core levels and field gradients, in VASP, 2 runs (168 to 169 atoms): 755 to 1,881 s each on 16 vCPUs (AMD EPYC, Intel Xeon).", "single points with a core hole in r²SCAN, then LAK, then HSE06, in VASP, 3 runs (169 atoms): 3,346 to 5,158 s each on 16 vCPUs (AMD EPYC, Intel Xeon).", "LAK ground state, with core levels and field gradients, in VASP (169 atoms): 551 s on 16 vCPUs (Intel Xeon).", "HSE06 ground state, with core levels and field gradients, in VASP (169 atoms): 3,509 s on 16 vCPUs (AMD EPYC)."]}